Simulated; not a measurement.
{"formula": "K2CeU2S6", "space_group": "C2/m", "property": "band gap", "method": {"name": "HSE06, without phonons or spin–orbit coupling", "program": "dft", "known_error": "We have no test on such magnets, and in our tests on four magnetic dioxides of actinides HSE06 missed the measured gap by 0.3 eV on average."}, "notes": ["The least direct gap is taken within one spin.", "HSE06 with spin–orbit coupling isn't set up here for magnets.", "Spin–orbit coupling, which is left out, splits a partly filled f shell, and may change this gap markedly.", "Coordinates of k are in the reciprocal axes of the conventional cell.", "The remaining notes are on the crystal's structure and ground state.", "r²SCAN leaves the 4f electron of trivalent Ce at the Fermi level, which can make an insulator a metal. A partly filled 4f shell has several states in r²SCAN, and a calculation can end in one that is up to 0.1 eV per atom above the lowest.", "A partly filled 5f shell has several states in r²SCAN, and a calculation can end in one that is up to 0.1 eV per atom above the lowest, with another gap and another ranking of the magnetic orders.", "The ground state's moments on uranium are the spins alone, without the orbital moments that spin–orbit coupling brings. The real moments on uranium, and their order, may be quite different, or they may vanish.", "r²SCAN puts the filled 5f levels of uranium too high and the empty ones too low, which can close a gap, and then makes its magnetic order unreliable.", "r²SCAN+rVV10 can give a metal moments that are too large, or that the real one lacks, and can choose the wrong order."], "caution": "Some of these results are doubtful; see the notes after them.", "values": {"band_gap_eV": 0.59, "gap_type": "indirect", "valence_top_at": "zone-boundary point k = (0.5, 0.5, −0.5)", "conduction_bottom_at": "zone-boundary point k = (0, 1, 0.5)", "least_direct_gap_eV": 0.67, "least_direct_gap_at": "zone-boundary point k = (0, 1, 0.5)", "band_gap_with_spin_orbit_eV": null}, "structure": {"cell": {"a": 7.115, "b": 12.451, "c": 7.676, "beta": 107.66}, "sites": [["K", "4g", 0, 0.165, 0], ["Ce", "2c", 0, 0, 0.5], ["U", "4h", 0, 0.3346, 0.5], ["S", "4i", 0.2741, 0, 0.2969], ["S", "8j", 0.236, 0.173, 0.7]], "relaxed_in": "r²SCAN+rVV10", "starting_structure": "a calculated one from the Alexandria database"}, "ground_state": {"method": "r²SCAN+rVV10", "program": "dft", "energy_above_hull_meV_per_atom": 39, "band_gap_eV": 0.0, "band_gap_with_spin_orbit_eV": 0.0, "magnetic_order": "ferromagnetic", "kind_of_order_is_decided_in_this_method": false}, "notes_on_the_results": {"notes": ["Both edges belong to the majority spin.", "HSE06's state is the lower of two that were found with the d or f orbitals filled differently, by 2 meV per atom.", "The structure was relaxed as a metal's, since r²SCAN+rVV10 leaves it no gap.", "The remaining notes are on the crystal's structure and ground state.", "The magnetic order is undecided, since no other order was obtained on this structure.", "A distortion to a lower symmetry strains the crystal by up to 0.4% and shifts atoms by up to 0.02 Å, which is averaged out in the structure that is given."]}, "run_times": {"this_property": ["HSE06 single point with band energies, 3 runs (11 atoms, 48 k-points, spin-polarised): from 15 min to 38 min (both of those: bands at 7 k-points) on 32 vCPUs (Intel Xeon), summing to 68 min.", "PBEsol+U single point, with its SCF unconverged, 2 runs (11 atoms, 8 k-points, spin-polarised): 3.3 to 4.8 min each on 4 vCPUs (Intel Xeon).", "PBEsol+U single point, 2 runs (11 atoms, 8 k-points, spin-polarised): 27 s to 7.0 min each on 4 vCPUs (Intel Xeon).", "PBEsol+U search for the lowest filling of the orbitals (11 atoms, 8 k-points, spin-polarised, light settings): 5.4 min on 4 vCPUs (Intel Xeon).", "Together these used 38 vCPU-hours."]}}